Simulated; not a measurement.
{"formula": "UBr3Cl", "space_group": "C2/m", "property": "Bader charges", "method": {"name": "r²SCAN+rVV10, with Bader's analysis of the density", "program": "our DFT code", "known_error": "In our tests on over 100 crystals, our DFT code's and VASP's mean charges of an element differed by 0.01 e in the median, and by about 0.3 e at most, in perchlorates, where our DFT code's match a calculation with all the electrons."}, "notes": ["Sites are numbered by element in the order of the structure's list, and are given only where an element's atoms differ by 0.05 e or more.", "A Bader charge is not an oxidation state: in a salt it's usually smaller, and in an alloy it also counts how the atoms share the space.", "Our own script averages the atoms' charges, and gives any maximum of the density on a bond between two like atoms of a non-metal or metalloid to those atoms.", "The values leave out spin–orbit coupling.", "The remaining notes are on the crystal's structure and ground state.", "A partly filled 5f shell has several states in r²SCAN, and a calculation can end in one that is up to 0.1 eV per atom above the lowest, with another gap and another ranking of the magnetic orders.", "The ground state's moments on uranium are the spins alone, without the orbital moments that spin–orbit coupling brings. The real moments on uranium, and their order, may be quite different, or they may vanish.", "r²SCAN puts the filled 5f levels of uranium too high and the empty ones too low, so the real gap may be much wider than r²SCAN's, as it was by 1.5 to 2 eV in our tests of three dioxides.", "With spin–orbit coupling a gap in r²SCAN+rVV10 is usually too narrow, so it needn't be nearer the real one than the gap without.", "r²SCAN+rVV10 can choose the wrong magnetic order, or give one to a crystal that really has none."], "caution": "The crystal's structure or ground state is in some doubt; see the notes after the results.", "values": {"mean_charges_e": {"U": 2.26, "Br": -0.54, "Cl": -0.63}, "charges_of_unlike_sites_e": {"Br1": -0.49, "Br2": -0.57}, "mean_basin_volumes_Å3": {"U": 19.6, "Br": 36.6, "Cl": 31.4}}, "structure": {"cell": {"a": 10.831, "b": 8.806, "c": 6.953, "beta": 96.14}, "sites": [["U", "4i", 0.1938, 0, 0.439], ["Br", "4i", 0.328, 0, 0.1423], ["Br", "8j", 0.1308, 0.3067, 0.3282], ["Cl", "4i", 0.0586, 0, 0.7376]], "relaxed_in": "r²SCAN+rVV10", "starting_structure": "a calculated one, made by putting other elements into a structure from the Materials Project or the Crystallography Open Database and relaxing it with the learned potential PET-OMat"}, "ground_state": {"method": "r²SCAN+rVV10", "program": "our DFT code", "energy_above_hull_meV_per_atom": 17, "magnetic_order": "ferromagnetic", "kind_of_order_is_decided_in_this_method": false}, "notes_on_the_results": {"notes": ["The basins leave out 3% of the cell, where the density is under 0.001 electrons per bohr³.", "The remaining notes are on the crystal's structure and ground state.", "The magnetic order is undecided, since the lowest states are too close to rank with confidence.", "The gap depends on the order: in r²SCAN+rVV10 and on the same k-points, another state, with opposed spins and no net moment, has a gap that is 0.06 eV wider."]}, "run_times": {"this_property": ["Our DFT code, r²SCAN+rVV10 single point with Bader charges (10 atoms, 120 k-points, spin-polarised): 57 s on 16 vCPUs (Intel Xeon)."]}}